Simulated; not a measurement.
{"formula": "CrFePt14", "space_group": "P4/mmm", "property": "electric field gradients and quadrupole couplings", "method": {"name": "r²SCAN", "program": "dft", "known_error": "In our tests on 74 crystals, none a known magnet or with a U, 83 quadrupole couplings lay typically 10% from the measured ones, but small ones can be far off, and in four salts with nearly degenerate d orbitals Fe's Mössbauer splittings were mostly 1.6 to 3 times too large."}, "notes": ["Spin–orbit coupling is left out, which can move the gradients at and beside Pt. In our tests it moved some heavy elements' by next to nothing, and Bi's in Bi₂Se₃ by over half.", "The gradients are those of the magnetic state, whose order, uneven filling of the orbitals or slight distortion can give a site a gradient or an asymmetry that the structure's symmetry forbids.", "The remaining notes are on the crystal's structure and ground state.", "r²SCAN puts the magnetic metals Cr, Fe and Co too low in energy beside many of their compounds, so one that has been made can seem unstable, most of all where that element is among its competing phases.", "r²SCAN can give a metal moments that are too large, or that the real one lacks, and can choose the wrong order."], "caution": "Some of these results are doubtful; see the notes after them.", "values": {"sites": null}, "structure": {"cell": {"a": 5.522, "c": 7.878}, "sites": [["Cr", "1a", 0, 0, 0], ["Fe", "1c", 0.5, 0.5, 0], ["Pt", "1b", 0, 0, 0.5], ["Pt", "1d", 0.5, 0.5, 0.5], ["Pt", "2e", 0, 0.5, 0.5], ["Pt", "2f", 0, 0.5, 0], ["Pt", "8r", 0.25, 0.25, 0.2417]], "relaxed_in": "r²SCAN", "starting_structure": "a calculated one from the Alexandria database"}, "ground_state": {"method": "r²SCAN", "program": "dft", "energy_above_hull_meV_per_atom": 16, "magnetic_order": "antiferromagnetic"}, "notes_on_the_results": {"notes": ["The gradients are for atoms at rest. Vzz is the tensor's principal value of largest size, in 10²¹ V/m², and η its asymmetry. A site's number counts its element's sites in the structure's order. None is given as a value, since a gradient at Pt didn't settle.", "The gradient at Pt1 didn't settle, since its Vzz of about −2.75 changes by 0.71 on a coarser mesh of k-points.", "At Pt2, Vzz = −2.65 along c and η = 0. A coarser mesh of k-points changes it by 13%.", "At Pt3, Vzz = +2.24 along c and η = 0.92. A coarser mesh of k-points changes it by 25%.", "At Pt4, Vzz = −5.25 along c and η = 0.05.", "At Pt5, Vzz = +1.41 at 15° to its shortest bond (to Cr) and η = 0.46. A coarser mesh of k-points changes it by 19%.", "By Löwdin's projections, Pt2's d orbitals hold 9.00 electrons, and dxy + dx²−y² − (dxz + dyz)/2 − dz² is −0.09, with z along the axis of Vzz; Pt3's d orbitals hold 8.95 electrons, and dxy + dx²−y² − (dxz + dyz)/2 − dz² is −0.02, with z along the axis of Vzz; Pt4's d orbitals hold 8.94 electrons, and dxy + dx²−y² − (dxz + dyz)/2 − dz² is +0.10, with z along the axis of Vzz. These counts move charge from anions to cations, so they compare only between sites with like neighbours, and to about 0.03 electron. A positive imbalance makes Vzz more positive, but uneven p orbitals, which aren't counted, often outweigh it.", "Vzz at other sites: Cr +1.14, Fe −1.42.", "At another element's site that isn't called unsure, a coarser mesh of k-points may change the gradient by up to a quarter, or by 0.04 × 10²¹ V/m² where it is small."]}, "run_times": {"this_property": ["r²SCAN single point with electric field gradients, 2 runs (32 atoms, spin-polarised, 800 eV cutoff): 2.9 min (128 k-points) and 5.0 min (200 k-points) on 16 vCPUs (Intel Xeon).", "r²SCAN single point (32 atoms, 432 k-points, spin-polarised): 3.1 min on 16 vCPUs (Intel Xeon).", "Together these used 2.9 vCPU-hours."]}}